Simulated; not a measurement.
{"formula": "Na2PuS3", "space_group": "C2/m", "property": "band gap", "method": {"name": "HSE06, without phonons or spin–orbit coupling", "program": "dft", "known_error": "We have no test on such magnets, and in our tests on four magnetic dioxides of actinides HSE06 missed the measured gap by 0.3 eV on average."}, "notes": ["The least direct gap is taken within one spin.", "HSE06's band edges were sought on its k-mesh, at points where the ground state's bands lie at or near their edges, and where its own levels pointed to a narrower gap. So a place that symmetry doesn't fix is usually taken from those bands, and is only rough.", "Spin–orbit coupling, which is left out, splits a partly filled f shell, and may change this gap markedly.", "Coordinates of k are in the reciprocal axes of the conventional cell.", "The remaining notes are on the crystal's structure and ground state.", "A partly filled 5f shell has several states in r²SCAN, and a calculation can end in one that is up to 0.1 eV per atom above the lowest, with another gap and another ranking of the magnetic orders.", "r²SCAN puts the filled 5f levels of plutonium too high and the empty ones too low, so the real gap may be much wider than r²SCAN's.", "r²SCAN can choose the wrong magnetic order, or give one to a crystal that really has none."], "caution": "The crystal's structure or ground state is in some doubt; see the notes after the results.", "structure": {"cell": {"a": 6.939, "b": 12.151, "c": 6.954, "beta": 109.88}, "sites": [["Na", "2a", 0, 0, 0], ["Na", "2d", 0, 0.5, 0.5], ["Na", "4g", 0, 0.3403, 0], ["Pu", "4h", 0, 0.167, 0.5], ["S", "4i", 0.2209, 0, 0.7294], ["S", "8j", 0.2459, 0.1784, 0.272]], "relaxed_in": "r²SCAN", "starting_structure": "a calculated one from the Alexandria database"}, "values": {"band_gap_eV": 1.56, "gap_type": "indirect", "valence_top_at": "zone-boundary point k = (0, 1, 0.5)", "conduction_bottom_at": "near k = (0.1, 0.01, 0.21)", "least_direct_gap_eV": 1.72, "least_direct_gap_at": "zone-boundary point k = (0, 1, 0.5)", "band_gap_with_spin_orbit_eV": null}, "ground_state": {"method": "r²SCAN", "program": "dft", "energy_above_hull_meV_per_atom": 0, "band_gap_eV": 0.54, "band_gap_with_spin_orbit_eV": 0.48, "magnetic_order": "ferromagnetic", "kind_of_order_is_decided_in_this_method": false}, "notes_on_the_results": {"notes": ["Both edges belong to the majority spin.", "HSE06 with spin–orbit coupling isn't set up here for magnets. The change that the coupling makes in r²SCAN would leave a gap of 1.50 eV, but what it does to this partly filled shell there needn't hold in HSE06.", "The remaining notes are on the crystal's structure and ground state.", "The ground state's moments on plutonium are the spins alone, without the orbital moments that spin–orbit coupling brings. The real moments on plutonium, and their order, may be quite different, or they may vanish.", "The magnetic order is undecided, since the lowest states are too close to rank with confidence.", "The gap depends on the order: in r²SCAN and on the same k-points, another state, with opposed spins and no net moment, has a gap that is 0.06 eV wider."]}, "run_times": {"this_property": ["HSE06 single point with band energies, 2 runs (12 atoms, 3×3×3 k-mesh, bands at 7 k-points, spin-polarised): 6.0 to 7.7 min each on 16 vCPUs (Intel Xeon).", "PBEsol+U single point, 3 runs (12 atoms, 12 k-points, spin-polarised): 13 to 91 s each on 4 vCPUs (Intel Xeon), summing to 2.5 min.", "PBEsol+U search for the lowest filling of the orbitals (12 atoms, 12 k-points, spin-polarised, light settings): 4.8 min on 4 vCPUs (Intel Xeon).", "Together these used 4.1 vCPU-hours."]}}